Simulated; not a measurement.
{"formula": "W5Mo7", "space_group": "C2/m", "property": "orbital make-up of the electronic states", "method": {"name": "r²SCAN, with Löwdin's projections of the states", "program": "our DFT code", "known_error": "In our tests on 61 crystals, our DFT code and VASP agreed within 0.05 eV on a centre and 1 point on a share nine times in ten, but another choice of orbitals often changes a share by 10 to 60% of itself, and typically moves a centre by 0.1 eV, or by 0.3 for an early metal's d and 0.7 for a metal's p."}, "notes": ["Our DFT code projects the states on free atoms' orbitals, made orthogonal by Löwdin's method, and our own script averages over energy, so counts and shares are approximate.", "A shell's centre is the mean energy of the middle 80% of its filled states, over all its element's atoms, and its marks are the means around their 10% and 90% points. Its count includes its share of the bonds, so a formally empty shell has one too.", "Energies are from the Fermi level, and states are counted down to −17 eV. A shell may have gaps between its marks, so its centre is a mean and needn't be a level. Weight in a distant band can pull a mark far out, and the centre too.", "Densities of states are of both spins, and are converged to about 5%, except beside narrow peaks and in dips. Those at the Fermi level are averaged over about 0.1 eV, so beside a steep edge they take in its tail.", "The rest of the states lies in shells that aren't named, such as most elements' outer s, or in no orbital, as between the atoms. Most metals' empty p shells aren't projected on, so their neighbours' counts and shares take in part of that weight.", "These states are calculated without spin–orbit coupling, which would split W 5d."], "structure": {"cell": {"a": 13.404, "b": 3.157, "c": 8.933, "beta": 90.02}, "sites": [["W", "2a", 0, 0, 0], ["W", "4i", 0.1666, 0, 0.2495], ["W", "4i", 0.3334, 0, 0.4996], ["Mo", "2c", 0, 0, 0.5], ["Mo", "4i", 0.1667, 0, 0.7502], ["Mo", "4i", 0.3334, 0, 0.0002], ["Mo", "4i", 0.5001, 0, 0.2502]], "relaxed_in": "r²SCAN", "starting_structure": "a calculated one from the Alexandria database"}, "values": {"filled_shells": {"W 5d": {"electrons_per_atom": 4.8, "centre_eV": -3.15, "lower_mark_eV": -5.1, "upper_mark_eV": -1.2}, "Mo 4d": {"electrons_per_atom": 5.2, "centre_eV": -3.05, "lower_mark_eV": -5.1, "upper_mark_eV": -1.2}}, "states_at_the_fermi_level_per_eV_per_atom": 0.44, "mean_states_per_eV_per_atom_in_ranges_from_the_fermi_level": {"−1.5 to 0 eV": 0.51, "−0.3 to 0 eV": 0.45, "0 to 0.3 eV": 0.55, "0 to 1.5 eV": 0.82}, "shares_at_the_fermi_level_percent": {"Mo 4d": 54, "W 5d": 32, "the rest": 14}, "states_at_the_fermi_level_per_eV_per_atom_of_its_element": {"W 5d": 0.34, "Mo 4d": 0.4}}, "ground_state": {"method": "r²SCAN", "program": "our DFT code", "energy_above_hull_meV_per_atom": 5, "magnetic_order": "none"}, "notes_on_the_results": {"notes": ["Within 1.5 eV of the Fermi level the density of states, per eV and atom and averaged over about 0.1 eV, is highest (1.16) at the upper end of that range. Within 1.5 eV of the Fermi level it is lowest (0.40) at −0.60 eV."]}, "run_times": {"this_property": ["Our DFT code, r²SCAN single point with density of states (12 atoms, 576 k-points, 3,528-point k-mesh for the density of states): 3.3 min on 16 vCPUs (Intel Xeon)."]}}